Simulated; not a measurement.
{"formula": "Ca9Bi3N2", "space_group": "P-3m1", "property": "surface energy and work function", "of": {"face": "(1 0 -1 0)", "terminations": ["CaBi, with 2 Ca at 1.04 Å beneath it as cut", "2 Ca, with CaBiN at 0.99 Å, 2 Ca at 1.97 Å and CaBiN at 2.95 Å beneath it as cut"]}, "method": {"name": "r²SCAN+rVV10 on a slab", "program": "dft", "known_error": "In our r²SCAN tests, work functions were 0.2 eV too low on average and up to 0.7 (37 faces of 16 crystals), and five elements' mean surface energies within 21% of measurement; compounds' are untested."}, "notes": ["The surface stress is rough: in our test on one face of a metal, it went from 0.8 to 1.9 N/m with the mesh and the thickness.", "The cut breaks 16.8 Ca–Bi (3.47 to 3.50 Å) and 1.7 Ca–N (2.46 Å) bonds per nm², for the two new faces together.", "The slab's two sides differ, so its energy and stress are their means, and any pair of numbers is in the order of the terminations.", "The slab is bare and stoichiometric. A learned potential (PET-OMat) chose its cut and starting positions, from which r²SCAN+rVV10 relaxed it, with its middle held. A reconstruction may have been missed, and no other thickness was tried.", "The values leave out spin–orbit coupling."], "values": {"mean_surface_energy_J_per_m2": 0.78, "work_function_eV": [3.11, 3.03], "mean_tensile_surface_stress_averaged_over_directions_N_per_m": 0.7, "outer_atoms_move_out_from_slab_middle_A": [{"Bi": -0.15, "Ca": -0.2}, {"Ca": -0.02}]}, "structure": {"cell": {"a": 6.964, "c": 8.534}, "sites": [["Ca", "3e", 0.5, 0, 0], ["Ca", "6i", 0.1731, 0.8269, 0.3241], ["Bi", "1a", 0, 0, 0], ["Bi", "2d", "1/3", "2/3", 0.6644], ["N", "2d", "1/3", "2/3", 0.1666]], "relaxed_in": "r²SCAN+rVV10", "starting_structure": "a calculated one from the Alexandria database", "slab": {"atoms": 28, "thickness_A": 12.1, "surface_cell": {"a": 6.96, "b": 8.53, "gamma": 90.0}}}, "ground_state": {"method": "r²SCAN+rVV10", "program": "dft", "energy_above_hull_meV_per_atom": 33, "magnetic_order": "none"}, "notes_on_the_results": {"notes": ["Another cut of this face gives 0.76 J/m²."]}, "run_times": {"this_property": ["The learned potential PET-OMat, first guess at the structure, which DFT may not use (14 atoms): 13 s on 4 vCPUs (AMD EPYC).", "The learned potential PET-OMat, screening and relaxations of candidate slabs, 3 runs (at most 112 atoms): from 28 s (1 face) to 6.5 min (12 faces) on 16 vCPUs (AMD EPYC), summing to 8.6 min.", "r²SCAN+rVV10 relaxation in a fixed cell, 4 runs (cell with vacuum): from 19 s (28 atoms, 36 k-points, 5 steps) to 4.0 min (56 atoms, 18 k-points, 7 steps) on 16 vCPUs, summing to 8.8 min.", "r²SCAN+rVV10 single point, 8 runs: from 10 s (14 atoms, 8×8×8 k-mesh) to 3.5 min (56 atoms, 32 k-points, cell with vacuum) on 16 vCPUs, summing to 11 min.", "Together these used 7.7 vCPU-hours.", "These runs were for 4 cuts of its faces together."]}}